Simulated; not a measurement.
{"formula": "ScCo2", "space_group": "R3m", "property": "relaxed structure and ground state", "method": {"name": "r²SCANh", "program": "dft", "in_general": "The crystal is relaxed with density functional theory in a plane-wave PAW code, using r²SCANh, a hybrid of r²SCAN with a tenth of exact exchange, with spin. DFT starts from a learned potential's guess (PET-MAD or PET-OMat) where that lies near the starting structure, and from the starting structure too where the guess goes far. A few collinear magnetic orders are tried wherever a moment survives, and the relaxation keeps the starting symmetry unless such an order lowers it. All this is at 0 K, for perfectly ordered crystals, without zero-point energy, spin–orbit coupling, a Hubbard U or long-range dispersion forces. Here r²SCAN relaxes each crystal first and searches its magnetic orders. r²SCANh then relaxes it again on a coarser k-mesh, and its energy is corrected to the usual mesh by the change that r²SCAN shows between the two. That leaves an error of about 2 meV per atom in an insulator, and up to 20 in a metal. Where both functionals give a crystal no moments and a gap of over 0.15 eV, and r²SCAN shows that the coarser mesh displaces its structure, that is corrected in the same way.", "caveats": ["In a magnetic alloy or element, r²SCANh has several states of the d orbitals, and one of lower symmetry may lie below this one. In our tests in HSE06 one did in four of eight such metals, by 0.04 to 0.21 eV per atom. Opposed spins can themselves lower the symmetry and reach such a state, so the difference between the two orders may be off by as much.", "The hcp Co that was compared keeps the crystal's symmetry. In our tests in HSE06, a state of its d orbitals with lower symmetry lay up to 0.11 eV per atom below that, though still above fcc Co."]}, "notes": ["r²SCANh began from r²SCAN's result, and ran on a coarser k-mesh. Its energy is corrected to the usual mesh by the change that r²SCAN shows between the two, which in a metal leaves it uncertain by 5 to 20 meV per atom.", "The hcp Co that was compared keeps the crystal's symmetry. In our tests in HSE06, a state of its d orbitals with lower symmetry lay up to 0.11 eV per atom below that, though still above fcc Co."], "structure": {"cell": {"a": 4.789, "c": 13.021}, "sites": [["Sc", "3a", 0, 0, 0], ["Sc", "3a", 0, 0, 0.2337], ["Co", "3a", 0, 0, 0.6106], ["Co", "9b", 0.1685, 0.8315, 0.4474]], "relaxed_in": "r²SCANh", "starting_structure": "a measured one from the Crystallography Open Database", "before_relaxation": {"space_group": "Fd-3m", "origin_choice": 2, "cell": {"a": 6.89}, "sites": [["Sc", "8a", 0.125, 0.125, 0.125], ["Co", "16d", 0.5, 0.5, 0.5]]}}, "values": {"volume_Å3_per_atom": 14.37, "density_g_per_cm3": 6.27, "formation_energy_eV_per_atom": -0.194, "band_gap_eV": 0.0, "magnetic_order": "antiferromagnetic", "net_spin_moment_μB_per_formula_unit": 0.0, "largest_atomic_spin_moment_μB": 1.86}, "measured": ["Measured at an unlisted temperature, in space group Fd-3m: a = 6.890 Å (Voprosy Teorii i Primeneniya Redkozem Metal., Akad. Nauk SSSR 1983, 153, 1964; COD 1524430). The relaxed volume is 5.4% larger. The relaxed crystal is less symmetric than the measured one: its cell's shape differs by strains of up to 7.0%, and its atoms are displaced by up to 0.13 Å."], "notes_on_the_results": {"notes": ["Relaxed ScCo₂: space group R3m, 6 atoms in the primitive cell, 14.37 Å³ per atom, 6.27 g/cm³", "The crystal began in space group Fd-3m with 6 atoms in the primitive cell, and lost some of that symmetry.", "Neighbours: Sc1 has 12 Co (6 at 2.82, 3 at 2.86 and 3 at 3.17 Å) and 4 Sc (1 at 3.04 and 3 at 3.05 Å). Sc2 has 12 Co (3 at 2.82, 6 at 2.86 and 3 at 3.11 Å) and 4 Sc (1 at 3.04 and 3 at 3.05 Å). Co1 has 6 Co (3 at 2.54 and 3 at 2.60 Å) and 6 Sc (3 at 2.82 and 3 at 2.86 Å) [icosahedron]. Co2 has 6 Co at 2.37 to 2.60 Å and 6 Sc at 2.82 to 3.17 Å [icosahedron].", "Formation energy: −0.194 eV per atom, from hcp Sc (space group P6_3/mmc, ferromagnetic in the lowest state that our search found in r²SCANh, unlike the real metal; the moments lower it by about 75 meV per atom) and ferromagnetic fcc Co (space group Fm-3m; r²SCANh puts this form 136 meV per atom lower than hcp Co).", "Magnetism: undecided, since r²SCANh can't rank its best parallel and opposed orders. The results here are for the one that is antiferromagnetic, with no net moment. Spins are parallel out to 2.42 Å, and opposed in all of the Co1–Co2 pairs at 2.54 Å and in none at 2.60 Å. The spins form (001) layers 2.2 Å apart, two up and two down. The moments within atomic spheres, whose radii are about 0.4 of each atom's shortest bond and so grow with it, are Sc2 ±0.12, Sc1 ±0.40, Co2 ±1.86, Co1 ±1.79 μB. r²SCAN searched the magnetic orders from seven collinear starts, and its best whose large Co spins aren't parallel was then relaxed in r²SCANh too. In r²SCANh that lies 5.8 meV per Co below the state whose large Co spins are parallel, give or take 30 on these k-meshes, which is too little to rank them. The order that can't be ranked against this one has a net moment. In r²SCAN itself, the best order with opposed spins lies 72 meV per Co above parallel spins.", "A second start, with a U on the open shells, didn't converge in at least one of the states that were compared. So a lower state may have been missed, which can lie 0.2 eV per atom below this one. In a magnetic alloy or element, r²SCANh has several states of the d orbitals, and one of lower symmetry may lie below this one. In our tests in HSE06 one did in four of eight such metals, by 0.04 to 0.21 eV per atom. Opposed spins can themselves lower the symmetry and reach such a state, so the difference between the two orders may be off by as much.", "r²SCAN had relaxed the crystal to 13.67 Å³ per atom.", "Band gap (r²SCANh): none, so it is a metal."]}, "run_times": {"this_calculation": ["r²SCAN single point, 2 runs (6 atoms, spin-polarised): 6 s (5×5×5 k-mesh) and 7 s (7×7×7 k-mesh, light settings) on 4 vCPUs.", "r²SCAN relaxation (6 atoms, 8×8×8 k-mesh, spin-polarised, 5 steps): 3 s on one H100 GPU.", "r²SCAN relaxation, 3 runs (spin-polarised): from 7 s (6 atoms, 8×8×8 k-mesh, 2 steps) to 21 s (12 atoms, 256 k-points, 7 steps) on 16 vCPUs, summing to 37 s.", "r²SCAN single point, 13 runs: from 4 s (6 atoms, 7×7×7 k-mesh, light settings) to 80 s (12 atoms, 578 k-points, spin-polarised) on 4 vCPUs, summing to 3.7 min.", "r²SCAN single point (12 atoms, 578 k-points, spin-polarised): 10 s on 16 vCPUs (AMD EPYC).", "r²SCANh single point, 5 runs (spin-polarised): from 42 s (6 atoms, 6×6×6 k-mesh) to 3.6 min (12 atoms, 108 k-points) on 16 vCPUs, summing to 10 min.", "r²SCANh single point, with its SCF unconverged, 2 runs (6 atoms, 6×6×6 k-mesh, spin-polarised): 42 to 91 s each on 16 vCPUs (AMD EPYC).", "r²SCANh relaxation, 2 runs (spin-polarised): 2.5 min (6 atoms, 6×6×6 k-mesh, 4 steps) and 32 min (12 atoms, 108 k-points, 7 steps) on 16 vCPUs.", "Together these used 13 vCPU-hours and 3 s of an H100."]}}